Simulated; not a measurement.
{"formula": "La2Co2Sn", "space_group": "Cmmm", "property": "Mössbauer parameters", "of": {"nucleus": "119Sn"}, "method": {"name": "r²SCAN", "program": "dft", "known_error": "In our tests its isomer shifts missed 27 measured ones by 0.12 mm/s on average, and its splittings were typically a quarter off, and too large for tin(II)."}, "notes": ["The parameters are for atoms at rest. Velocities are for the γ ray of 23.87 keV. The splitting has the sign of eQVzz, for the excited level's tabulated quadrupole moment Q of −132 mb (Stone, IAEA, INDC(NDS)-0833, 2021).", "The hyperfine field rests on the calculated magnetic order, leaves out its orbital and dipolar parts, and isn't given as a value. At Sb in Pd₂MnSb it was 15% too large (Phys. Rev. C 13, OSTI 7362589).", "The isomer shift is against CaSnO₃ or SnO₂, from the density at the nucleus by a straight line that is fitted to the measured shifts of 27 sites. How well it ranks similar crystals hasn't been tested.", "Spin–orbit coupling is left out, which can move the gradients at and beside Sn. In our tests it moved some heavy elements' by next to nothing, and Bi's in Bi₂Se₃ by over half.", "The gradients are those of the magnetic state, whose order, uneven filling of the orbitals or slight distortion can give a site a gradient or an asymmetry that the structure's symmetry forbids.", "The remaining notes are on the crystal's structure and ground state.", "r²SCAN puts the magnetic metals Cr, Fe and Co too low in energy beside many of their compounds, so one that has been made can seem unstable, most of all where that element is among its competing phases.", "r²SCAN can give a metal moments that are too large, or that the real one lacks, and can choose the wrong order."], "values": {"sites": {"Sn": {"isomer_shift_mm_per_s": 1.98, "quadrupole_splitting_mm_per_s": -0.87, "Vzz_1e21_V_per_m2": 10.3, "asymmetry": 0.35, "Vzz_axis": "along a", "contact_hyperfine_field_T": null}}}, "structure": {"cell": {"a": 3.92, "b": 14.19, "c": 4.271}, "sites": [["La", "4i", 0, 0.1313, 0], ["Co", "4j", 0, 0.2897, 0.5], ["Sn", "2c", 0.5, 0, 0.5]], "relaxed_in": "r²SCAN", "starting_structure": "a calculated one from the Alexandria database"}, "ground_state": {"method": "r²SCAN", "program": "dft", "energy_above_hull_meV_per_atom": 135, "magnetic_order": "antiferromagnetic"}, "notes_on_the_results": {"notes": ["At Sn the calculation gives a contact hyperfine field of zero.", "By Löwdin's projections, Sn's valence shell holds 1.44 s and 2.98 p electrons, of which the p orbital along the axis of Vzz holds 0.90 electrons, and the two across it 1.04 each on average. These counts move charge from anions to cations, so they compare only between sites with like neighbours, and to about 0.03 electron. In our tests an imbalance of under 0.2 electron followed the gradient poorly. In a few test crystals an s electron was worth about +3.6 mm/s of shift, and a p electron −0.4."]}, "run_times": {"this_property": ["r²SCAN single point with electric field gradients, 2 runs (10 atoms, spin-polarised): 86 s (1,800 k-points) and 92 s (864 k-points) on 16 vCPUs.", "r²SCAN single point (10 atoms, 432 k-points, spin-polarised): 27 s on 16 vCPUs (AMD EPYC).", "Together these used 55 vCPU-minutes."]}}